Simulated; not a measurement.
{"formula": "Li2PuAsN", "space_group": "I4/mcm", "property": "refractive index and optical absorption", "method": {"name": "r²SCAN by independent particles, moved to HSE06's gap, without excitons, local fields, phonons or spin–orbit coupling", "program": "dft", "known_error": "In our test on PbTe, whose gap spin–orbit coupling nearly closes, this method falsely made it a solar cell of 28% efficiency."}, "notes": ["In a magnet one shift for all transitions is crude, and those within an ion's own shell, which colour many such crystals, are missing. Its magnetic order, with its orbitals, has less symmetry than the given structure, and so adds to any difference between polarisations. Domains, or warmth, would average that part out. With Pu, spin–orbit coupling could lower the edge by anything from almost nothing to about 1.2 eV, and no value from this spectrum is corrected for that. If p, d or f levels of Pu form a band edge, spin–orbit coupling mixes them, which can brighten a weak or forbidden transition, though not one that parity forbids, and can shrink the spread between polarisations. r²SCAN misplaces the f levels of Pu, so the transitions from or to them are unreliable.", "Spin–orbit coupling, which is left out, splits a partly filled f shell, and may change the gap and this spectrum markedly.", "The onsets share the error of HSE06's gap. We have no test on such magnets, and in our tests on four magnetic dioxides of actinides HSE06 missed the measured gap by 0.3 eV on average.", "The remaining notes are on the crystal's structure and ground state.", "A partly filled 5f shell has several states in r²SCAN, and a calculation can end in one that is up to 0.1 eV per atom above the lowest, with another gap and another ranking of the magnetic orders.", "r²SCAN puts the filled 5f levels of plutonium too high and the empty ones too low, so the real gap may be much wider than r²SCAN's.", "The ground state's two gaps alone don't show whether spin–orbit coupling has inverted the bands.", "With spin–orbit coupling a gap in r²SCAN is usually too narrow, unless the bands are inverted, so it needn't be nearer the real one than the gap without.", "r²SCAN can choose the wrong magnetic order, or give one to a crystal that really has none."], "caution": "Some of these results are doubtful; see the notes after them.", "structure": {"cell": {"a": 5.968, "c": 8.782}, "sites": [["Li", "8h", 0.1752, 0.6752, 0], ["Pu", "4a", 0, 0, 0.25], ["As", "4b", 0, 0.5, 0.25], ["N", "4c", 0, 0, 0]], "relaxed_in": "r²SCAN", "starting_structure": "a calculated one from the Alexandria database"}, "values": {"refractive_index_at_long_wavelengths": 3.63, "electronic_permittivity": 13.1, "refractive_index_at_589_nm": 3.15, "refractive_index_at_589_nm_by_polarisation": {"across c": 3.29, "along c": 2.84}, "birefringence_at_long_wavelengths": 0.511, "birefringence_at_589_nm": 0.604, "abbe_number": null, "onset_of_direct_absorption_at_1_per_μm_eV": 0.77, "onset_above_band_gap_eV": 0.04, "onset_of_direct_absorption_at_10_per_μm_eV": 1.27, "direct_absorption_at_589_nm_per_μm": 23, "efficiency_of_an_ideal_solar_cell_0.5_μm_thick_by_direct_absorption_percent": 23.3}, "ground_state": {"method": "r²SCAN", "program": "dft", "energy_above_hull_meV_per_atom": 34, "magnetic_order": "antiferromagnetic"}, "notes_on_the_results": {"notes": ["Spin–orbit coupling takes much of r²SCAN's gap, so this spectrum, which lacks it, may be far from the real one.", "Every transition is moved up by 0.36 eV, which makes the least direct gap 0.77 eV, as in HSE06. The band gap in HSE06 is 0.73 eV, and without phonons nothing is absorbed between the two.", "The transition across r²SCAN's least direct gap is weak: its Kane energy 2|p|²/m is 0.94 eV, as a mean over polarisations (1.4 across c and 0.00 along c). The first transition at that point whose mean Kane energy is 1 eV or more lies 2.66 eV higher.", "Some polarisation reaches 1 per μm at 0.77 eV, and at 1.14 eV all of them do, a spread of 0.36 eV. By axis, it is first reached at 0.77 eV across c and 1.14 eV along c.", "Up to 8 eV, the mean ε₂, smoothed by 0.1 eV, has 5 peaks, of which the lowest in energy and the most prominent are 5.9 at 0.9 eV, 8.9 at 1.9 eV, 16 at 3.5 eV and 9.9 at 6.2 eV.", "Light of 589 nm lies above the direct gap, so the index there is the real part of a complex one, which we haven't tested and which can change fast with the wavelength. The mean index doesn't rise from 656 nm to 486, where it is 3.98 and 3.48, so it has no Abbe number.", "Sunlight (AM1.5G) offers 58.9 mA/cm² above the band gap of 0.73 eV, of which a film 500 nm thick on a mirror, with no reflection at its front, absorbs 56.0. With only the radiative loss of a perfect absorber with that gap, a film's efficiency would be 23.3%.", "The order of its spins splits polarisations that the given structure makes alike, so the spread of the onsets is unsure, and the birefringence may owe something to that order.", "The remaining notes are on the crystal's structure and ground state.", "The ground state's moments on plutonium are the spins alone, without the orbital moments that spin–orbit coupling brings. The real moments on plutonium, and their order, may be quite different, or they may vanish.", "In its magnetic order, a distortion strains the crystal by up to 0.8% and shifts atoms by up to 0.01 Å, which is averaged out in the structure that is given."]}, "run_times": {"this_property": ["HSE06 single point with band energies (20 atoms, 32 k-points, bands at 5 k-points, spin-polarised): 10 min on 16 vCPUs (Intel Xeon).", "PBEsol+U single point, 2 runs (20 atoms, 8 k-points, spin-polarised): 20 to 24 s each on 4 vCPUs (Intel Xeon).", "PBEsol+U search for the lowest filling of the orbitals (20 atoms, 8 k-points, spin-polarised, light settings): 3.7 min on 4 vCPUs (Intel Xeon).", "HSE06 single point (20 atoms, 32 k-points, spin-polarised): 13 min on 16 vCPUs (Intel Xeon).", "r²SCAN single point with independent-particle optics, 2 runs (20 atoms, 144 k-points, spin-polarised): 74 s (1 k-point for the optics, 72 empty bands) and 18 min (113 empty bands, k·p interpolation between the k-points) on 16 vCPUs (Intel Xeon).", "Together these used 12 vCPU-hours."]}}